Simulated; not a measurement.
{"formula": "CdZn2S3", "space_group": "Cc", "property": "point defect", "of": {"defect": "Li on Cd's site"}, "method": {"name": "HSE06 supercell at one k-point, with the atoms held where r²SCAN left them after a search in PBEsol, and corrected for its size", "program": "VASP 6.6.1, with our DFT code for the band gap and the permittivities, and pydefect 0.10.1 for the correction", "known_error": "Only two deep acceptors' levels were checked, which were 0.06 and 0.13 eV deeper than measured."}, "notes": ["Charges from +1 to −1 were calculated, in a supercell of 48 atoms whose images lie 10.3 Å apart. There, at one mean-value k-point, away from Γ, VASP relaxed ten defect structures with PBEsol, and then, with r²SCAN, the best at each charge that the defect held. A relaxation stops, often at its first step in the second functional, once it is predicted to gain under 4 meV more in the first or 8 meV in the second, and that gain is counted. One that runs out of steps may have up to 50 meV left. The size correction (after Kumagai and Oba) uses a static permittivity of 8.8 to 8.9 by axis.", "This Li has no valence electron left to give once the defect's charge is −1, so at +1 the further holes are on the host's atoms. Only the nearest neighbours are listed, so longer bonds may be left out.", "The remaining notes are on the crystal's structure and ground state.", "The gap in r²SCAN is typically 20 to 30% too narrow, by our tests."], "caution": "Some of these results are doubtful; see the notes after them.", "structure": {"cell": {"a": 6.787, "b": 11.804, "c": 6.76, "beta": 109.08}, "sites": [["Cd", "4a", 0, 0.0869, 0], ["Zn", "4a", 0.0004, 0.417, 0.0028], ["Zn", "4a", 0.0017, 0.2547, 0.5038], ["S", "4a", 0.1053, 0.4185, 0.3696], ["S", "4a", 0.1357, 0.2625, 0.8717], ["S", "4a", 0.1386, 0.0947, 0.3946]], "relaxed_in": "r²SCAN", "starting_structure": "a calculated one from the Alexandria database"}, "values": {"host_band_gap_eV": 2.82, "stable_charges": [1, -1], "transition_levels": [{"charges": "+1/-1", "above_valence_band_eV": 0.33, "below_conduction_band_eV": 2.49}]}, "ground_state": {"method": "r²SCAN", "program": "our DFT code", "energy_above_hull_meV_per_atom": 10, "magnetic_order": "none"}, "notes_on_the_results": {"notes": ["VASP then ran HSE06 on three of the defect's structures and on the perfect cell, with the atoms held. Those are the states that were stable in r²SCAN or might become so, and the hybrid hasn't tested any other charge. The valence-band top is the perfect cell's highest level, moved by r²SCAN's step from its k-point to the true top, and the gap of 2.8 eV is HSE06's by our DFT code.", "As the Fermi level rises through the gap, the defect's charge goes from +1 to −1. (+1/−1) lies 0.33 eV above the valence-band top and 2.49 eV below the conduction-band bottom. It takes more than one electron at once (negative U), and there the charge 0 lies 0.21 eV higher by a hydrogen-like estimate.", "Counting from the valence-band top, the study from r²SCAN's energies, in the same gap, has (+1/−1) at 0.24 eV.", "At a charge of −1, it has 4 S at 2.41 to 2.45 Å, where Cd had 4 S at 2.53 Å. At a charge of +1, it has 4 S at 2.32 to 2.43 Å, where Cd had 4 S at 2.53 Å, and lies 0.4 Å off the site, and 2 S atoms have moved 0.9 to 1.1 Å off their sites, and two S have formed a bond of 2.13 Å.", "HSE06 often makes so wide a gap too narrow, by a few tenths of an eV or, in the widest, by over 2 eV, so levels may lie further from one edge or both than is given, and one just inside the true gap may be missed."]}, "run_times": {"this_property": ["Our DFT code, r²SCAN single point (12 atoms, 36 k-points): 7 s on 4 vCPUs (AMD EPYC 9R45).", "Our DFT code, HSE06 single point (12 atoms, 36 k-points): 59 s on 16 vCPUs (AMD EPYC).", "Our DFT code, r²SCAN single point with band energies (12 atoms, 80 k-points, bands at 4 k-points): 21 s on 4 vCPUs (AMD EPYC).", "Our DFT code, r²SCAN DFPT Γ-point phonons, permittivity and Born charges with their ground state (12 atoms, 4×4×4 k-mesh, further k-points of its own for the field's response): 87 s on 16 vCPUs (AMD EPYC).", "pydefect, finite-size charge corrections, 14 runs: 2 to 3 s each on 4 vCPUs, summing to 31 s.", "Its runs, timed or not, include those on the perfect crystal, and the semilocal search for the defect's structures."]}}